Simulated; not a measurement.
{"formula": "LaAg2MnCl8", "space_group": "P-1", "property": "band gap", "method": {"name": "HSE06, without phonons or spin–orbit coupling", "program": "dft", "known_error": "In our tests on 44 magnetic insulators of 3d metals, HSE06 missed the measured gap, mostly an edge of absorption, by 0.7 eV on average, and was usually too wide."}, "notes": ["The least direct gap is taken within one spin.", "HSE06's band edges were sought on its k-mesh, at points where the ground state's bands lie at or near their edges, and where its own levels pointed to a narrower gap. So a place that symmetry doesn't fix is usually taken from those bands, and is only rough.", "HSE06 can hold up moments and open a false gap in a compound that is really a metal, as many with one d electron or a mixed valence are.", "Coordinates of k are in the reciprocal axes of the conventional cell.", "The remaining notes are on the crystal's structure and ground state.", "r²SCAN+U+rVV10 can choose the wrong magnetic order, or give one to a crystal that really has none."], "caution": "The crystal's structure or ground state is in some doubt; see the notes after the results.", "values": {"band_gap_eV": 1.51, "gap_type": "indirect", "valence_top_at": "zone-boundary point k = (0.5, 0, −0.5)", "conduction_bottom_at": "zone-boundary point k = (0.5, −0.5, 0)", "least_direct_gap_eV": 1.58, "least_direct_gap_at": "near k = (−0.4, 0.44, 0.61)", "sizes_of_the_largest_moments_within_atomic_spheres_μB": {"Mn": 3.77}}, "structure": {"cell": {"a": 6.119, "b": 6.42, "c": 8.109, "alpha": 88.91, "beta": 107.95, "gamma": 102.63}, "sites": [["Ag", "2i", 0.2465, 0.5235, 0.7761], ["La", "1a", 0, 0, 0], ["Mn", "1b", 0, 0, 0.5], ["Cl", "2i", 0.2125, 0.8688, 0.3424], ["Cl", "2i", 0.2221, 0.3377, 0.5013], ["Cl", "2i", 0.2924, 0.9368, 0.8016], ["Cl", "2i", 0.2593, 0.4147, 0.0845]], "relaxed_in": "r²SCAN+U+rVV10 (U = 1.7 eV on Mn)", "starting_structure": "a calculated one from the Alexandria database"}, "ground_state": {"method": "r²SCAN+U+rVV10", "program": "dft", "energy_above_hull_meV_per_atom": 95, "band_gap_eV": 0.49, "magnetic_order": "ferromagnetic", "kind_of_order_is_decided_in_this_method": false}, "notes_on_the_results": {"notes": ["Both edges belong to the majority spin.", "The remaining notes are on the crystal's structure and ground state.", "The magnetic order is undecided, since the lowest states are too close to rank with confidence."]}, "run_times": {"this_property": ["HSE06 single point with band energies (12 atoms, 24 k-points, bands at 6 k-points, spin-polarised): 50 s on 16 vCPUs (Intel Xeon)."]}}